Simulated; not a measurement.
{"formula": "Y3CuSiS7", "space_group": "P6_3", "property": "shifts of the vibrations at Γ with pressure", "method": {"name": "harmonic modes at Γ, from force constants by perturbation theory in r²SCAN, in cells with 2% less and more volume, with the shape and atoms relaxed", "program": "The DFT code, with our own scripts for the modes and their slopes", "known_error": "In our tests on 14 insulators without moments, half of 62 measured slopes, all under 10 cm⁻¹ per GPa, were met within 0.4, and nine in ten within 1.1."}, "notes": ["A Grüneisen parameter is −d ln ν/d ln V, and a slope is that times the frequency over the bulk modulus, both at zero pressure and 0 K.", "In our tests, two codes' Grüneisen parameters differed by up to 0.15 for lines above 170 cm⁻¹, and mostly by up to 0.4 for those from 90 to 150, and none under 90 was compared. For a line near 90 cm⁻¹ that pressure softens fast, they were −5.9 and −4.4.", "Polar modes are taken at their transverse frequencies.", "The remaining notes are on the crystal's structure and ground state.", "r²SCAN puts Cu's and Ag's filled d levels too high, so such a compound's gap is typically 0.6 to 1.1 eV too narrow, and can close."], "values": {"highest_mode_slope_cm-1_per_GPa": 6.6, "highest_mode_gruneisen_parameter": 0.85, "least_gruneisen_parameter_of_modes_from_50_cm-1": 0.48, "modes": [{"frequency_cm-1": 59, "symmetry": "A", "allowed_in": "Raman and infrared", "gruneisen_parameter": 2.2, "slope_cm-1_per_GPa": 1.8, "kinetic_energy_and_motion": "Y 61%, S 21%, Cu 17%"}, {"frequency_cm-1": 76, "symmetry": "A", "allowed_in": "Raman and infrared", "gruneisen_parameter": 0.6, "slope_cm-1_per_GPa": 0.6, "kinetic_energy_and_motion": "Cu 63%, Y 29%"}, {"frequency_cm-1": 98, "symmetry": "E1", "allowed_in": "Raman and infrared", "gruneisen_parameter": 1.6, "slope_cm-1_per_GPa": 2.2, "kinetic_energy_and_motion": "Y 86%"}, {"frequency_cm-1": 99, "symmetry": "E2", "allowed_in": "Raman", "gruneisen_parameter": 2.1, "slope_cm-1_per_GPa": 2.9, "kinetic_energy_and_motion": "Y 75%"}, {"frequency_cm-1": 100, "symmetry": "B", "allowed_in": "neither Raman nor infrared", "gruneisen_parameter": 2.4, "slope_cm-1_per_GPa": 3.3, "kinetic_energy_and_motion": "Cu 99%"}, {"frequency_cm-1": 107, "symmetry": "E2", "allowed_in": "Raman", "gruneisen_parameter": 1.1, "slope_cm-1_per_GPa": 1.7, "kinetic_energy_and_motion": "Y 62%, S 25%"}, {"frequency_cm-1": 109, "symmetry": "B", "allowed_in": "neither Raman nor infrared", "gruneisen_parameter": 1.5, "slope_cm-1_per_GPa": 2.2, "kinetic_energy_and_motion": "Y 71%, S 21%"}, {"frequency_cm-1": 113, "symmetry": "B", "allowed_in": "neither Raman nor infrared", "gruneisen_parameter": 1.4, "slope_cm-1_per_GPa": 2.2, "kinetic_energy_and_motion": "Y 90%"}, {"frequency_cm-1": 122, "symmetry": "E2", "allowed_in": "Raman", "gruneisen_parameter": 1.1, "slope_cm-1_per_GPa": 1.9, "kinetic_energy_and_motion": "Cu 46%, Y 30%, S 24%"}, {"frequency_cm-1": 124, "symmetry": "E1", "allowed_in": "Raman and infrared", "gruneisen_parameter": 1.2, "slope_cm-1_per_GPa": 2.1, "kinetic_energy_and_motion": "Cu 43%, Y 36%, S 20%"}, {"frequency_cm-1": 136, "symmetry": "E2", "allowed_in": "Raman", "gruneisen_parameter": 1.7, "slope_cm-1_per_GPa": 3.1, "kinetic_energy_and_motion": "Y 83%"}, {"frequency_cm-1": 138, "symmetry": "E1", "allowed_in": "Raman and infrared", "gruneisen_parameter": 1.4, "slope_cm-1_per_GPa": 2.7, "kinetic_energy_and_motion": "S 46%, Y 32%"}, {"frequency_cm-1": 152, "symmetry": "A", "allowed_in": "Raman and infrared", "gruneisen_parameter": 1.1, "slope_cm-1_per_GPa": 2.2, "kinetic_energy_and_motion": "S 72%"}, {"frequency_cm-1": 153, "symmetry": "E1", "allowed_in": "Raman and infrared", "gruneisen_parameter": 1.5, "slope_cm-1_per_GPa": 3.2, "kinetic_energy_and_motion": "Y 50%, S 40%"}, {"frequency_cm-1": 162, "symmetry": "E2", "allowed_in": "Raman", "gruneisen_parameter": 1.7, "slope_cm-1_per_GPa": 3.8, "kinetic_energy_and_motion": "S 50%, Y 24%, Si 22%"}, {"frequency_cm-1": 163, "symmetry": "B", "allowed_in": "neither Raman nor infrared", "gruneisen_parameter": 1.4, "slope_cm-1_per_GPa": 3.2, "kinetic_energy_and_motion": "Y 84%"}, {"frequency_cm-1": 172, "symmetry": "A", "allowed_in": "Raman and infrared", "gruneisen_parameter": 1.96, "slope_cm-1_per_GPa": 4.7, "kinetic_energy_and_motion": "S 51%, Y 43%"}, {"frequency_cm-1": 181, "symmetry": "E1", "allowed_in": "Raman and infrared", "gruneisen_parameter": 1.49, "slope_cm-1_per_GPa": 3.7, "kinetic_energy_and_motion": "S 73%, Y 23%"}, {"frequency_cm-1": 186, "symmetry": "E2", "allowed_in": "Raman", "gruneisen_parameter": 1.58, "slope_cm-1_per_GPa": 4.0, "kinetic_energy_and_motion": "S 90%"}, {"frequency_cm-1": 187, "symmetry": "B", "allowed_in": "neither Raman nor infrared", "gruneisen_parameter": 1.26, "slope_cm-1_per_GPa": 3.2, "kinetic_energy_and_motion": "S 60%, Y 32%"}, {"frequency_cm-1": 201, "symmetry": "A", "allowed_in": "Raman and infrared", "gruneisen_parameter": 0.99, "slope_cm-1_per_GPa": 2.7, "kinetic_energy_and_motion": "Y 77%, S 21%"}, {"frequency_cm-1": 202, "symmetry": "E1", "allowed_in": "Raman and infrared", "gruneisen_parameter": 1.68, "slope_cm-1_per_GPa": 4.7, "kinetic_energy_and_motion": "S 88%"}, {"frequency_cm-1": 213, "symmetry": "B", "allowed_in": "neither Raman nor infrared", "gruneisen_parameter": 1.62, "slope_cm-1_per_GPa": 4.8, "kinetic_energy_and_motion": "S 81%"}, {"frequency_cm-1": 223, "symmetry": "E2", "allowed_in": "Raman", "gruneisen_parameter": 0.99, "slope_cm-1_per_GPa": 3.0, "kinetic_energy_and_motion": "S 97%"}, {"frequency_cm-1": 227, "symmetry": "A", "allowed_in": "Raman and infrared", "gruneisen_parameter": 1.7, "slope_cm-1_per_GPa": 5.3, "kinetic_energy_and_motion": "S 76%, Y 22%"}, {"frequency_cm-1": 233, "symmetry": "E2", "allowed_in": "Raman", "gruneisen_parameter": 0.97, "slope_cm-1_per_GPa": 3.1, "kinetic_energy_and_motion": "S 89%"}, {"frequency_cm-1": 233, "symmetry": "E1", "allowed_in": "Raman and infrared", "gruneisen_parameter": 1.12, "slope_cm-1_per_GPa": 3.6, "kinetic_energy_and_motion": "S 90%"}, {"frequency_cm-1": 240, "symmetry": "A", "allowed_in": "Raman and infrared", "gruneisen_parameter": 1.83, "slope_cm-1_per_GPa": 6.1, "kinetic_energy_and_motion": "S 92%"}, {"frequency_cm-1": 251, "symmetry": "B", "allowed_in": "neither Raman nor infrared", "gruneisen_parameter": 1.26, "slope_cm-1_per_GPa": 4.3, "kinetic_energy_and_motion": "S 98%"}, {"frequency_cm-1": 261, "symmetry": "E1", "allowed_in": "Raman and infrared", "gruneisen_parameter": 1.1, "slope_cm-1_per_GPa": 4.0, "kinetic_energy_and_motion": "S 81%"}, {"frequency_cm-1": 263, "symmetry": "E2", "allowed_in": "Raman", "gruneisen_parameter": 1.16, "slope_cm-1_per_GPa": 4.2, "kinetic_energy_and_motion": "S 92%"}, {"frequency_cm-1": 267, "symmetry": "B", "allowed_in": "neither Raman nor infrared", "gruneisen_parameter": 1.4, "slope_cm-1_per_GPa": 5.2, "kinetic_energy_and_motion": "S 94%"}, {"frequency_cm-1": 293, "symmetry": "A", "allowed_in": "Raman and infrared", "gruneisen_parameter": 0.77, "slope_cm-1_per_GPa": 3.1, "kinetic_energy_and_motion": "S 84%, Si 15%"}, {"frequency_cm-1": 296, "symmetry": "E2", "allowed_in": "Raman", "gruneisen_parameter": 1.3, "slope_cm-1_per_GPa": 5.3, "kinetic_energy_and_motion": "S 88%"}, {"frequency_cm-1": 304, "symmetry": "E1", "allowed_in": "Raman and infrared", "gruneisen_parameter": 1.18, "slope_cm-1_per_GPa": 5.0, "kinetic_energy_and_motion": "S 95%"}, {"frequency_cm-1": 307, "symmetry": "B", "allowed_in": "neither Raman nor infrared", "gruneisen_parameter": 0.92, "slope_cm-1_per_GPa": 3.9, "kinetic_energy_and_motion": "S 88%"}, {"frequency_cm-1": 313, "symmetry": "B", "allowed_in": "neither Raman nor infrared", "gruneisen_parameter": 0.71, "slope_cm-1_per_GPa": 3.0, "kinetic_energy_and_motion": "S 97%; stretches Cu–S"}, {"frequency_cm-1": 327, "symmetry": "A", "allowed_in": "Raman and infrared", "gruneisen_parameter": 0.62, "slope_cm-1_per_GPa": 2.8, "kinetic_energy_and_motion": "S 97%; stretches Cu–S"}, {"frequency_cm-1": 335, "symmetry": "E2", "allowed_in": "Raman", "gruneisen_parameter": 0.82, "slope_cm-1_per_GPa": 3.8, "kinetic_energy_and_motion": "S 78%, Cu 21%; stretches Cu–S"}, {"frequency_cm-1": 338, "symmetry": "E1", "allowed_in": "Raman and infrared", "gruneisen_parameter": 0.84, "slope_cm-1_per_GPa": 3.9, "kinetic_energy_and_motion": "S 77%, Cu 22%; stretches Cu–S"}, {"frequency_cm-1": 400, "symmetry": "B", "allowed_in": "neither Raman nor infrared", "gruneisen_parameter": 0.59, "slope_cm-1_per_GPa": 3.2, "kinetic_energy_and_motion": "S 99%"}, {"frequency_cm-1": 401, "symmetry": "A", "allowed_in": "Raman and infrared", "gruneisen_parameter": 0.6, "slope_cm-1_per_GPa": 3.3, "kinetic_energy_and_motion": "S 100%"}, {"frequency_cm-1": 503, "symmetry": "E1", "allowed_in": "Raman and infrared", "gruneisen_parameter": 0.49, "slope_cm-1_per_GPa": 3.4, "kinetic_energy_and_motion": "Si 61%, S 39%; stretches Si–S"}, {"frequency_cm-1": 522, "symmetry": "E2", "allowed_in": "Raman", "gruneisen_parameter": 0.48, "slope_cm-1_per_GPa": 3.4, "kinetic_energy_and_motion": "Si 60%, S 39%; stretches Si–S"}, {"frequency_cm-1": 554, "symmetry": "A", "allowed_in": "Raman and infrared", "gruneisen_parameter": 0.89, "slope_cm-1_per_GPa": 6.8, "kinetic_energy_and_motion": "Si 61%, S 39%; stretches Si–S"}, {"frequency_cm-1": 560, "symmetry": "B", "allowed_in": "neither Raman nor infrared", "gruneisen_parameter": 0.85, "slope_cm-1_per_GPa": 6.6, "kinetic_energy_and_motion": "Si 62%, S 37%; stretches Si–S"}], "bulk_modulus_GPa": 73, "percent_change_of_axes_for_1_percent_of_volume": {"a": 0.26, "c": 0.47}}, "structure": {"cell": {"a": 9.887, "c": 5.704}, "sites": [["Y", "6c", 0.1291, 0.3574, 0], ["Cu", "2a", 0, 0, 0.4558], ["Si", "2b", "1/3", "2/3", 0.5892], ["S", "2b", "1/3", "2/3", 0.2209], ["S", "6c", 0.0941, 0.2565, 0.4713], ["S", "6c", 0.1072, 0.5835, 0.7375]], "relaxed_in": "r²SCAN", "starting_structure": "a calculated one from the Materials Project"}, "ground_state": {"method": "r²SCAN", "program": "dft", "energy_above_hull_meV_per_atom": 0, "magnetic_order": "none"}, "notes_on_the_results": {"notes": ["A separate calculation of its harmonic spectrum, by frozen waves, found no imaginary mode at its own wavevectors."]}, "run_times": {"this_property": ["r²SCAN relaxation in a fixed cell, 7 runs (24 atoms, 112 k-points): from 20 s (4 steps) to 37 s (5 steps) on 16 vCPUs (AMD EPYC), summing to 3.1 min.", "r²SCAN DFPT Γ-point phonons with their ground state, 3 runs (24 atoms, 45 k-points): 78 to 91 s each on 16 vCPUs (AMD EPYC), summing to 4.2 min.", "Together these used 2.0 vCPU-hours."]}}